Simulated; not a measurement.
{"formula": "Rb3K3NiBr8", "space_group": "R-3m", "property": "relaxed structure and formation energy", "method": {"name": "r²SCAN+U+rVV10 (U = 2.4 eV on Ni)", "program": "dft", "known_error": "On oxides and halides with a U in our tests, it missed measured formation enthalpies by 0.03 eV per atom and volumes by 2% on average. Its competing phases and elements may have used any of our builds. Put on one zero, their energies agreed within 0.13 meV per atom in nine of ten, but about one magnetic run in fifty ended in another state."}, "notes": ["A learned potential took the relaxation's first steps, and DFT finished it. No distortion of lower symmetry was looked for, except any that an order of spins or orbitals brings, so the crystal may be unstable against one.", "The hull is built from a list of measured and predicted phases of these elements, in the same method. Most of those were relaxed by a learned potential and then loosely by DFT, which in a few left the potential's cell as it was.", "The energies of the metals with a U, and of O₂, F₂ and Cl₂, each have a shift that is fitted to measured formation enthalpies.", "A label such as Br1 counts that element's sites, in the structure's order.", "The formation energy is relative to bcc Rb, bcc K, Ni's fitted energy and solid Br₂.", "Our list of phases has no other structure of this formula, so none was compared.", "In our tests on five chlorides and bromides, the gap in r²SCAN with a U was up to 1.5 eV too narrow.", "r²SCAN+U+rVV10 can choose the wrong magnetic order, or give one to a crystal that really has none."], "caution": "Some of these results are doubtful; see the notes after them.", "values": {"formation_energy_eV_per_atom": -1.674, "energy_above_hull_meV_per_atom": 52, "band_gap_eV": 3.05, "gap_is_direct": false, "least_direct_gap_eV": 3.17, "density_g_per_cm3": 3.15, "volume_Å3_per_atom": 37.66, "magnetic_order": "ferromagnetic", "kind_of_order_is_decided_in_this_method": false, "net_moment_μB_per_formula_unit": 2.0, "dimensions_of_bonding": 3, "is_polar": false, "nearest_neighbours_Å": {"Ni–Br": 2.63, "K–Br": 3.22, "Rb–Br": 3.35}, "neighbours": {"Rb": "6 Br (2 at 3.35 and 4 at 3.40 Å) [RbBr₆ octahedron, angles 67 to 113°]", "K": "6 Br (2 at 3.22 and 4 at 3.29 Å) [KBr₆ octahedron, angles 69 to 111°]", "Ni": "6 Br at 2.63 Å [NiBr₆ octahedron]", "Br1": "3 K at 3.22 Å and 3 Rb at 3.35 Å", "Br2": "1 Ni at 2.63 Å, 2 K at 3.29 Å and 2 Rb at 3.40 Å"}, "lowest_mixture_of_other_formulas": [{"formula": "KBr", "space_group": "Fm-3m", "share_of_atoms": 0.4, "formation_energy_eV_per_atom": -1.979, "structure_is_from": "the Materials Project"}, {"formula": "RbNiBr3", "space_group": "P6_3/mmc", "share_of_atoms": 0.333, "formation_energy_eV_per_atom": -1.217, "structure_is_from": "the Materials Project"}, {"formula": "RbBr", "space_group": "Pm-3m", "share_of_atoms": 0.267, "formation_energy_eV_per_atom": -1.985, "structure_is_from": "the Materials Project"}], "energy_above_that_mixture_meV_per_atom": 52}, "structure": {"cell": {"a": 9.168, "c": 23.281}, "sites": [["Rb", "9d", 0.5, 0, 0.5], ["K", "9e", 0.5, 0, 0], ["Ni", "3a", 0, 0, 0], ["Br", "6c", 0, 0, 0.2547], ["Br", "18h", 0.136, 0.864, 0.0647]], "relaxed_in": "r²SCAN+U+rVV10 (U = 2.4 eV on Ni)", "before_relaxation": {"source": "a calculated one from the Alexandria database", "space_group": "R-3m", "cell": {"a": 9.392, "c": 23.642}, "sites": [["Rb", "9d", 0.5, 0, 0.5], ["K", "9e", 0.5, 0, 0], ["Ni", "3a", 0, 0, 0], ["Br", "6c", 0, 0, 0.2544], ["Br", "18h", 0.1336, 0.8664, 0.0639]]}}, "notes_on_the_results": {"notes": ["Another state ties with parallel spins, which are shown by convention.", "The RbBr in the mixture lies 3 meV per atom below its usual form, which is in space group Fm-3m (COD 9009737).", "The magnetic order is undecided, since the lowest states are too close to rank with confidence. The spins lie 9.2 Å or more apart and hardly couple, so they would be paramagnetic at all but the lowest temperatures.", "Occupations of the d shells' natural orbitals, out of 1 for each spin, with U = 2.4 eV on Ni: Ni, majority 1.00 × 5 and minority 1.00 × 3, 0.17 × 2.", "The band gap runs from the top of the valence bands at the zone-boundary point k = (0, 0.5, 1) in the majority spin to the bottom of the conduction bands at the zone-boundary point k = (0, 0.5, 1) in the other. The least direct gap within one spin lies at the zone-boundary point k = (0, 0.5, 1). Here k is in the reciprocal axes of the conventional cell."]}, "run_times": {"relaxation_and_ground_state": ["The learned potential PET-OMat, first guess at the structure, which DFT may not use (15 atoms): 7 s on 4 vCPUs (AMD EPYC).", "r²SCAN+U+rVV10 single point, 4 runs (15 atoms): from 12 s (16 k-points, light settings) to 27 s (32 k-points, spin-polarised, light settings) on 4 vCPUs (Intel Xeon), summing to 82 s.", "r²SCAN+U+rVV10 single point, 3 runs (30 atoms, spin-polarised, light settings): from 6 s (8 k-points) to 9 s (16 k-points) on 16 vCPUs, summing to 24 s.", "r²SCAN+U+rVV10 relaxation, 3 runs (spin-polarised): from 7 s (15 atoms, 16 k-points, 5 steps) to 24 s (15 atoms, 4×4×4 k-mesh, 2 steps) on 16 vCPUs, summing to 49 s.", "r²SCAN+U+rVV10 single point with band energies, 2 runs (15 atoms, 4×4×4 k-mesh, bands at 30 k-points, spin-polarised): 11 to 13 s each on 16 vCPUs (AMD EPYC).", "Together these used 32 vCPU-minutes."]}}